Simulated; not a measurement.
{"formula": "Sr3B2S6", "space_group": "C2/m", "property": "electric field gradients and quadrupole couplings", "method": {"name": "r²SCAN", "program": "dft", "known_error": "In our tests on 74 crystals, 83 quadrupole couplings of various elements lay typically 10% from the measured ones, and within 25% four times in five, though small ones can be far off."}, "notes": ["The gradients are for atoms at rest. Vzz is the tensor's principal value of largest size. A coupling is the size of eQVzz/h, for the isotope's tabulated quadrupole moment Q (Stone, IAEA, INDC(NDS)-0833, 2021). A site's number counts its element's sites in the structure's order.", "The remaining notes are on the crystal's structure and ground state.", "The gap in r²SCAN is typically 20 to 30% too narrow, by our tests."], "caution": "Some of these results are doubtful; see the notes after them.", "structure": {"cell": {"a": 7.123, "b": 6.491, "c": 11.605, "beta": 100.73}, "sites": [["Sr", "2a", 0, 0, 0], ["Sr", "4i", 0.1759, 0, 0.3513], ["B", "4i", 0.2511, 0, 0.761], ["S", "4i", 0.3053, 0, 0.6111], ["S", "8j", 0.1969, 0.2382, 0.8274]], "relaxed_in": "r²SCAN", "starting_structure": "a calculated one from the Alexandria database"}, "values": {"sites": {"Sr1": {"Vzz_1e21_V_per_m2": -3.67, "asymmetry": 0.69, "isotope": "87Sr", "quadrupole_coupling_size_MHz": 27.1, "highest_NQR_line_MHz": 4.33}, "Sr2": {"Vzz_1e21_V_per_m2": 6.18, "asymmetry": 0.56, "isotope": "87Sr", "quadrupole_coupling_size_MHz": 45.6, "highest_NQR_line_MHz": 7.4}, "B": {"Vzz_1e21_V_per_m2": 2.37, "asymmetry": 0.27, "Vzz_axis": "at 85° to its shortest bond (to S)", "isotope": "11B", "quadrupole_coupling_size_MHz": 2.32, "highest_NQR_line_MHz": 1.18}, "S1": {"Vzz_1e21_V_per_m2": 8.03, "asymmetry": 0.8, "isotope": "33S", "quadrupole_coupling_size_MHz": 13.5, "highest_NQR_line_MHz": 7.42}, "S2": {"Vzz_1e21_V_per_m2": -8.25, "asymmetry": 0.91, "isotope": "33S", "quadrupole_coupling_size_MHz": 13.8, "highest_NQR_line_MHz": 7.83}}}, "ground_state": {"method": "r²SCAN", "program": "dft", "energy_above_hull_meV_per_atom": 85, "magnetic_order": "none"}, "notes_on_the_results": {"notes": ["By Löwdin's projections, B's p orbital along the axis of Vzz holds 0.63 electrons, and the two across it 0.83 each on average. These counts move charge from anions to cations, so they compare only between sites with like neighbours, and to about 0.03 electron. In our tests an imbalance of under 0.2 electron followed the gradient poorly.", "Where the asymmetry is near 1, Vzz's sign and axis say little.", "The remaining notes are on the crystal's structure and ground state.", "The crystal lies 85 meV per atom above another structure of this formula, a measured one (COD 1510829) in space group C2/c."]}, "run_times": {"this_property": ["r²SCAN single point with electric field gradients (11 atoms, 180 k-points): 13 s on 4 vCPUs (AMD EPYC).", "r²SCAN single point (11 atoms, 180 k-points): 17 s on 4 vCPUs (AMD EPYC).", "Together these used 2.0 vCPU-minutes."]}}